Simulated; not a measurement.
{"formula": "C20H18N4", "space_group": "P-1", "property": "band gap under pressure", "method": {"name": "r²SCAN+rVV10, from cells of slightly less and more volume with the shape and atoms relaxed, at 0 K", "program": "dft", "known_error": "In our tests of r²SCAN on nine mostly stiff crystals without moments, the gap's dE/d ln V was on average 1.0 eV from the measured one and its dE/dP 7 meV per GPa, though a soft crystal's error per GPa can be many times that."}, "notes": ["Its molecules, chains or layers are only weakly bound to one another, so the modulus, and any slope per GPa, is rough.", "The remaining notes are on the crystal's structure and ground state.", "In a crystal of molecules, the gap in r²SCAN+rVV10 was typically 35 to 45% narrower than by G₀W₀ in our tests."], "caution": "Some of these results are doubtful; see the notes after them.", "structure": {"cell": {"a": 5.779, "b": 8.082, "c": 8.648, "alpha": 95.09, "beta": 89.78, "gamma": 105.38}, "sites": [["C", "2i", -0.0059, 0.1906, 0.1258], ["C", "2i", 0.0517, 0.5296, 0.7878], ["C", "2i", 0.0374, 0.6423, 0.2993], ["C", "2i", 0.077, 0.3466, 0.2142], ["C", "2i", 0.1262, 0.2415, 0.6905], ["C", "2i", 0.2626, 0.5732, 0.878], ["C", "2i", 0.3316, 0.7339, 0.9623], ["C", "2i", 0.3636, 0.8401, 0.4313], ["C", "2i", 0.4078, 0.9871, 0.3496], ["C", "2i", 0.4599, 0.8553, 0.5815], ["H", "2i", 0.0624, 0.133, 0.6034], ["H", "2i", 0.0937, 0.0937, 0.123], ["H", "2i", 0.1404, 0.1899, 0.8018], ["H", "2i", 0.2399, 0.3742, 0.2842], ["H", "2i", 0.3068, 0.3135, 0.6616], ["H", "2i", 0.3728, 0.4843, 0.8838], ["H", "2i", 0.3426, 0.9754, 0.2305], ["H", "2i", 0.427, 0.7412, 0.644], ["H", "2i", 0.4951, 0.7709, 0.0335], ["N", "2i", 0.2067, 0.8509, 0.9627], ["N", "2i", 0.2478, 0.6769, 0.3614]], "relaxed_in": "r²SCAN+rVV10", "starting_structure": "a measured one from the Crystallography Open Database"}, "values": {"gap_slope_with_pressure_meV_per_GPa": -103, "gap_slope_with_log_volume_eV": 1.27, "least_direct_gap_slope_with_log_volume_eV": 0.96, "hydrostatic_bulk_modulus_GPa": 12.3}, "ground_state": {"method": "r²SCAN+rVV10", "program": "dft", "energy_above_hull_meV_per_atom": 205, "band_gap_eV": 2.01, "magnetic_order": "none"}, "notes_on_the_results": {"notes": ["With 2% less and more volume (steps of 0.02 in ln V), and the shape and atoms relaxed, the pressure changes by +0.27 and −0.22 GPa, which is a bulk modulus of 12.3 GPa. Each 1% of volume changes a by 0.32%, b by 0.22% and c by 0.52%, and the angles too.", "The r²SCAN+rVV10 gap changes by −26 meV when squeezed and by +24 meV when stretched, so dE/d ln V is 1.27 eV and dE/dP is −103.1 meV per GPa.", "The least direct gap changes by −20 meV when squeezed and by +18 meV when stretched, so its dE/d ln V is 0.96 eV and its dE/dP is −77.8 meV per GPa.", "A slope of under 1 eV in the volume is within the method's error, so even its sign is unsure."]}, "run_times": {"this_property": ["r²SCAN+rVV10 relaxation in a fixed cell, 11 runs (42 atoms, 112 k-points): from 17 s (4 steps) to 79 s (8 steps) on 16 vCPUs, summing to 9.6 min.", "r²SCAN+rVV10 single point with band energies, 3 runs (42 atoms, 24 k-points, bands at 50 k-points): 8 to 14 s each on 16 vCPUs, summing to 33 s.", "Together these used 2.7 vCPU-hours."]}}